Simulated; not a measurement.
{"formula": "IrBiAs", "space_group": "P2_1/c", "property": "elastic stiffness", "method": {"name": "r²SCAN, from the stresses under strains of about 1% with the atoms relaxed, at 0 K", "program": "dft", "known_error": "In our tests of r²SCAN on semiconductors and insulators without moments, the bulk modulus was typically 6% from the measured one (167 crystals), and the shear modulus 4%, mostly too high (57). The strained cells have tetrahedra with Blöchl's correction."}, "notes": ["The constants are the independent ones, in Voigt's notation, with x along a and y in the plane of a and b.", "The first three moduli are a polycrystal's, as Hill's means of Reuss's and Voigt's bounds, and they give the sound speeds and the Debye temperature. The hydrostatic bulk modulus is a single crystal's, in the limit of zero pressure. The minimum conductivity is Cahill's estimate of what vibrations alone would carry in the same solid fully disordered, at high temperature, and isn't the crystal's.", "An elastically stable crystal can still have unstable vibrations.", "The values leave out spin–orbit coupling.", "The remaining notes are on the crystal's structure and ground state.", "Without spin–orbit coupling, the gap in r²SCAN of a compound of Pb, Bi or Po can be far wider than the real one, as it is in PbTe and Bi₂Te₃."], "structure": {"cell": {"a": 6.546, "b": 6.465, "c": 6.573, "beta": 113.89}, "sites": [["Ir", "4e", 0.2051, 0.0162, 0.2018], ["Bi", "4e", 0.3464, 0.6293, 0.1345], ["As", "4e", 0.1484, 0.139, 0.8288]], "relaxed_in": "r²SCAN", "starting_structure": "a calculated one from the Alexandria database"}, "values": {"bulk_modulus_GPa": 131, "shear_modulus_GPa": 80.2, "young_modulus_GPa": 200, "poisson_ratio": 0.25, "elastically_stable": true, "elastic_constants_GPa": {"C11": 231, "C12": 74.8, "C13": 73.0, "C22": 286, "C23": 66.6, "C33": 240, "C44": 73.3, "C55": 70.0, "C66": 92.7, "C15": 10.5, "C25": -20.1, "C35": -17.0, "C46": -24.1}, "density_g_per_cm3": 12.4, "hydrostatic_bulk_modulus_GPa": 130, "bulk_modulus_bounds_GPa": [130, 132], "shear_modulus_bounds_GPa": [77.0, 83.3], "universal_anisotropy_index": 0.42, "bulk_over_shear_modulus": 1.63, "young_moduli_along_x_y_z_GPa": [192, 247, 206], "linear_compressibilities_along_x_y_z_per_TPa": [2.69, 2.21, 2.8], "longitudinal_sound_speed_km_per_s": 4.37, "transverse_sound_speed_km_per_s": 2.54, "mean_sound_speed_km_per_s": 2.82, "debye_temperature_K": 303, "minimum_lattice_thermal_conductivity_W_per_m_K": 0.69}, "ground_state": {"method": "r²SCAN", "program": "dft", "energy_above_hull_meV_per_atom": 0, "magnetic_order": "none"}, "run_times": {"this_property": ["r²SCAN relaxation in a fixed cell for the elastic constants, 8 runs (12 atoms, 10×10×10 k-mesh): from 52 s to 1.7 min (both of those: 5 steps) on 16 vCPUs (AMD EPYC), summing to 9.9 min."]}}